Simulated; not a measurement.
{"formula": "BaSr2S3", "space_group": "P-3m1", "property": "refractive index and optical absorption", "method": {"name": "r²SCAN+rVV10 by independent particles, moved to HSE06's gap, without excitons, local fields, phonons or spin–orbit coupling", "program": "dft", "known_error": "In our tests on 54 crystals with direct gaps over 1.2 eV, it missed the refractive index measured below the gap by 3% on average, while Abbe numbers were about a quarter too high, and absorption near the edge was often only half the measured."}, "notes": ["The onsets share the error of HSE06's gap. In our tests on 150 semiconductors to which it gave 1 to 4 eV, HSE06 missed the measured gap by 0.3 eV on average, and was up to about 1 eV too narrow in ionic ones.", "The remaining notes are on the crystal's structure and ground state.", "The gap in r²SCAN+rVV10 is typically 20 to 30% too narrow, by our tests."], "structure": {"cell": {"a": 4.338, "c": 10.658}, "sites": [["Ba", "1a", 0, 0, 0], ["Sr", "2d", "1/3", "2/3", 0.3396], ["S", "1b", 0, 0, 0.5], ["S", "2d", "1/3", "2/3", 0.8206]], "relaxed_in": "r²SCAN+rVV10", "starting_structure": "a calculated one from the Open Quantum Materials Database"}, "values": {"refractive_index_at_long_wavelengths": 2.09, "electronic_permittivity": 4.36, "refractive_index_at_589_nm": 2.17, "refractive_index_at_589_nm_by_polarisation": {"across c": 2.17, "along c": 2.18}, "birefringence_at_long_wavelengths": 0.004, "birefringence_at_589_nm": 0.005, "abbe_number": 17, "onset_of_direct_absorption_at_1_per_μm_eV": 3.62, "onset_above_band_gap_eV": 0.38, "onset_of_direct_absorption_at_10_per_μm_eV": 3.8, "direct_absorption_at_589_nm_per_μm": 0, "efficiency_of_an_ideal_solar_cell_0.5_μm_thick_by_direct_absorption_percent": 0.7}, "ground_state": {"method": "r²SCAN+rVV10", "program": "dft", "energy_above_hull_meV_per_atom": 12, "magnetic_order": "none"}, "notes_on_the_results": {"notes": ["Every transition is moved up by 0.64 eV, which makes the least direct gap 3.62 eV, as in HSE06. The band gap in HSE06 is 3.23 eV, and without phonons nothing is absorbed between the two.", "The transition across r²SCAN+rVV10's least direct gap, at M, is allowed: its Kane energy 2|p|²/m is 3.01 eV, as a mean over polarisations (3.0 across c and 3.1 along c). That is summed over the 2 transitions within about 0.03 eV of the lowest.", "The polarisations' onsets lie close together: their spread, from where one reaches 1 per μm to where all do, is 0.01 eV.", "Up to 11 eV, the mean ε₂, smoothed, has a peak of 6.8 at 8.0 eV."]}, "run_times": {"this_property": ["HSE06 single point with band energies (6 atoms, 81 k-points, bands at 3 k-points): 12 s on 16 vCPUs (AMD EPYC).", "r²SCAN+rVV10 single point with independent-particle optics, 2 runs (6 atoms, 144 k-points): 16 s (1 k-point for the optics, 29 empty bands) and 95 s (47 empty bands) on 4 vCPUs (AMD EPYC).", "Together these used 11 vCPU-minutes."]}}